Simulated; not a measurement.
{"formula": "AgCd(SO4)2", "space_group": "C2/m", "property": "magnetic ground state among collinear orders", "method": {"name": "r²SCAN", "program": "dft", "known_error": "On insulators without a U in our tests, it told rightly whether a magnet has a net moment or is an antiferromagnet in 124 of 135, missed measured ordered moments by 0.4 μB on average, and gave an order to 9 of 22 that really have none. Its competing phases and elements may have used any of our builds. Put on one zero, their energies agreed within 0.13 meV per atom in nine of ten, but about one magnetic run in fifty ended in another state."}, "notes": ["The moments are spins alone, and a site's is that within a sphere whose radius is about 0.4 of its atom's shortest bond.", "A label such as O1 counts that element's sites, in the structure's order."], "caution": "Some of these results are doubtful; see the notes after them.", "values": {"magnetic_order": "antiferromagnetic", "kind_of_order_is_decided_in_this_method": true, "net_moment_μB_per_formula_unit": 0.0, "site_moments_μB": {"Ag": [0.45, -0.45], "O1": [0.08, -0.08], "O3": 0.0}, "list_of_orders": [{"order": "spins opposed in half of the Ag–Ag pairs at 4.92 Å and all at 7.18 Å", "energy_meV_per_magnetic_atom": -19.0}, {"order": "the ground state's order (spins opposed in half of the Ag–Ag pairs at 4.92 Å and none at 7.18 Å)", "energy_meV_per_magnetic_atom": -19.0}, {"order": "spins opposed in all of the Ag–Ag pairs at 4.92 Å and all at 7.18 Å", "energy_meV_per_magnetic_atom": -16.3}, {"order": "spins opposed in all of the Ag–Ag pairs at 4.92 Å and none at 7.18 Å", "energy_meV_per_magnetic_atom": -15.6}, {"order": "parallel spins", "energy_meV_per_magnetic_atom": 0}]}, "structure": {"cell": {"a": 8.212, "b": 5.423, "c": 7.183, "beta": 94.28}, "sites": [["Ag", "2a", 0, 0, 0], ["Cd", "2c", 0, 0, 0.5], ["S", "4i", 0.3536, 0, 0.2522], ["O", "4i", 0.2541, 0, 0.0714], ["O", "4i", 0.2576, 0, 0.4153], ["O", "8j", 0.0403, 0.2764, 0.7429]], "relaxed_in": "r²SCAN", "starting_structure": "a calculated one, made by putting other elements into a structure from the Materials Project or the Crystallography Open Database and relaxing it with the learned potential PET-OMat"}, "ground_state": {"method": "r²SCAN", "program": "dft", "energy_above_hull_meV_per_atom": 12}, "notes_on_the_results": {"notes": ["By their coarse meshes of k-points, the list's energies can be several meV off.", "Spins are opposed in half of the Ag–Ag pairs at 4.92 Å and in all at 5.42 Å. The spins form alternating (110) layers, 4.5 Å apart.", "This is the lowest state found from seven collinear starts. The list's distances and energies, per Ag, are from rougher runs with fewer k-points, on the structure relaxed from parallel spins. With the full k-points, and relaxed only where that promised a gain, this state lies 19.0 meV per Ag below parallel spins. Relaxing this order promised next to no gain, so its structure is the one to which the parallel start relaxed. The order that is lowest in the list has no final run to set against this one, so the pattern of the opposed spins is in doubt. The list leaves out further states, from −0.1 up.", "Without a U, the gap in r²SCAN of a compound with moments on an open d shell can be several times too narrow."]}}